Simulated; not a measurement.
{"formula": "Cs3(B12H12)I", "space_group": "R-3m", "property": "electric field gradients and quadrupole couplings", "method": {"name": "r²SCAN", "program": "dft", "known_error": "In our tests on 74 crystals, 83 quadrupole couplings of various elements lay typically 10% from the measured ones, and within 25% four times in five, though small ones can be far off."}, "notes": ["The gradients are for atoms at rest. Vzz is the tensor's principal value of largest size. A coupling is the size of eQVzz/h, for the isotope's tabulated quadrupole moment Q (Stone, IAEA, INDC(NDS)-0833, 2021). A site's number counts its element's sites in the structure's order.", "Spin–orbit coupling is left out, which can move the gradients at and beside I. In our tests it moved some heavy elements' by next to nothing, and Bi's in Bi₂Se₃ by over half.", "Our tests had no ²H.", "The remaining notes are on the crystal's structure and ground state.", "The gap in r²SCAN is typically 20 to 30% too narrow, by our tests.", "With spin–orbit coupling a gap in r²SCAN is usually too narrow, so it needn't be nearer the real one than the gap without."], "structure": {"cell": {"a": 10.75, "c": 11.952}, "sites": [["Cs", "9d", 0.5, 0, 0.5], ["B", "18h", 0.0551, 0.9449, 0.3875], ["B", "18h", 0.0892, 0.9108, 0.5266], ["H", "18h", 0.0944, 0.9056, 0.3082], ["H", "18h", 0.1525, 0.8475, 0.5461], ["I", "3a", 0, 0, 0]], "relaxed_in": "r²SCAN", "starting_structure": "a calculated one from the Materials Project"}, "values": {"sites": {"Cs": {"Vzz_1e21_V_per_m2": -6.49, "asymmetry": 0.29, "isotope": "133Cs", "quadrupole_coupling_size_MHz": 0.538, "highest_NQR_line_MHz": 0.114}, "B1": {"Vzz_1e21_V_per_m2": -0.73, "asymmetry": 0.01, "isotope": "11B", "quadrupole_coupling_size_MHz": 0.721, "highest_NQR_line_MHz": 0.36}, "B2": {"Vzz_1e21_V_per_m2": -0.65, "asymmetry": 0.01, "isotope": "11B", "quadrupole_coupling_size_MHz": 0.637, "highest_NQR_line_MHz": 0.318}, "H1": {"Vzz_1e21_V_per_m2": 1.97, "asymmetry": 0.04, "isotope": "2H", "quadrupole_coupling_size_MHz": 0.136, "highest_NQR_line_MHz": 0.104}, "H2": {"Vzz_1e21_V_per_m2": 1.96, "asymmetry": 0.02, "isotope": "2H", "quadrupole_coupling_size_MHz": 0.135, "highest_NQR_line_MHz": 0.102}, "I": {"Vzz_1e21_V_per_m2": -1.73, "asymmetry": 0.0, "Vzz_axis": "along c", "isotope": "127I", "quadrupole_coupling_size_MHz": 28.7, "highest_NQR_line_MHz": 8.62}}}, "ground_state": {"method": "r²SCAN", "program": "dft", "energy_above_hull_meV_per_atom": 0, "magnetic_order": "none"}, "notes_on_the_results": {"notes": ["By Löwdin's projections, I's p orbital along the axis of Vzz holds 1.79 electrons, and the two across it 1.77 each on average. These counts move charge from anions to cations, so they compare only between sites with like neighbours, and to about 0.03 electron. In our tests an imbalance of under 0.2 electron followed the gradient poorly."]}, "run_times": {"this_property": ["r²SCAN single point with electric field gradients (28 atoms, 5×5×5 k-mesh): 4 s on 16 vCPUs (AMD EPYC).", "r²SCAN single point (28 atoms, 5×5×5 k-mesh): 7 s on 16 vCPUs (AMD EPYC).", "Together these used 2.9 vCPU-minutes."]}}